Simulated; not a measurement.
{"formula": "C11H10Cl2CuIN2S2", "space_group": "P-1", "property": "surface energy and band edges", "of": {"face": "(1 0 0)", "termination": "Cl, with H at 0.19 Å beneath it as cut"}, "method": {"name": "r²SCAN+rVV10 on a slab, with HSE06 for the band edges that are marked so", "program": "dft", "known_error": "In our tests on ten faces, ionisation energies were on average 0.4 eV off in HSE06 and 0.8 in r²SCAN, and up to 1.1 and 1.7 too low (MgO), and seven faces' affinities 0.3 and 0.4 eV off on average, and up to 0.9 and 1.2; the surface energy is untested."}, "notes": ["Layers, chains or molecules can stay where the learned potential left them, with forces under the limit, so the outer atoms' moves are unsure.", "The cut breaks 2.1 Cu–I (2.62 Å) bonds per nm², besides 1.0 Cu–Cu (2.58 Å) contacts, for the two new faces together.", "The slab is bare and stoichiometric. A learned potential (PET-OMat) chose its cut and starting positions, from which r²SCAN+rVV10 relaxed it, with its middle held. A reconstruction may have been missed.", "The values leave out spin–orbit coupling.", "The remaining notes are on the crystal's structure and ground state.", "r²SCAN binds monovalent Cu in halides too weakly against divalent Cu and the metal, by 0.3 to 0.5 eV for each Cu atom in our tests against measurement. So it makes the real CuCl, CuBr and CuI unstable, and halides with less Cu too stable.", "r²SCAN+rVV10 puts Cu's and Ag's filled d levels too high, so such a compound's gap is typically 0.6 to 1.1 eV too narrow, and can close."], "caution": "Some of these results are doubtful; see the notes after them.", "values": {"surface_energy_J_per_m2": 0.18, "ionisation_energy_eV": 4.71, "electron_affinity_eV": 3.03, "ionisation_energy_hse06_eV": 5.56, "electron_affinity_hse06_eV": 2.7, "gap_at_face_eV": 1.67, "tensile_surface_stress_averaged_over_directions_N_per_m": -0.1, "outer_atoms_move_out_from_slab_middle_A": {"Cl": 0.06}}, "structure": {"cell": {"a": 8.244, "b": 10.109, "c": 10.441, "alpha": 112.62, "beta": 99.93, "gamma": 89.93}, "sites": [["N", "2i", 0.1934, 0.2211, 0.4446], ["N", "2i", 0.2495, 0.1976, 0.7404], ["H", "2i", 0.0419, 0.9686, 0.8096], ["H", "2i", 0.0539, 0.2823, 0.8367], ["H", "2i", 0.0705, 0.3953, 0.5522], ["H", "2i", 0.1423, 0.8089, 0.7236], ["H", "2i", 0.2033, 0.5656, 0.475], ["H", "2i", 0.2242, 0.4072, 0.075], ["H", "2i", 0.331, 0.0627, 0.3316], ["H", "2i", 0.3488, 0.7564, 0.1067], ["H", "2i", 0.4747, 0.2163, 0.2447], ["H", "2i", 0.4623, 0.126, 0.6642], ["Cu", "2i", 0.1101, 0.1064, 0.5448], ["C", "2i", 0.1202, 0.8868, 0.8238], ["C", "2i", 0.1598, 0.3599, 0.4827], ["C", "2i", 0.1869, 0.2761, 0.8543], ["C", "2i", 0.2336, 0.4543, 0.4399], ["C", "2i", 0.2822, 0.3453, 0.9871], ["C", "2i", 0.3056, 0.1749, 0.3609], ["C", "2i", 0.3498, 0.4044, 0.3524], ["C", "2i", 0.386, 0.2614, 0.3125], ["C", "2i", 0.4139, 0.1889, 0.758], ["C", "2i", 0.4521, 0.3345, 0.0048], ["C", "2i", 0.4805, 0.745, 0.1134], ["S", "2i", 0.4112, 0.5848, 0.8312], ["S", "2i", 0.4403, 0.5308, 0.3016], ["I", "2i", 0.1986, 0.8442, 0.4374], ["Cl", "2i", 0.0189, 0.7961, 0.9073], ["Cl", "2i", 0.3124, 0.9722, 0.9286]], "relaxed_in": "r²SCAN+rVV10", "starting_structure": "a measured one from the Crystallography Open Database", "slab": {"atoms": 174, "thickness_A": 24.3, "surface_cell": {"a": 10.44, "b": 10.11, "gamma": 67.4}}}, "ground_state": {"method": "r²SCAN+rVV10", "program": "dft", "energy_above_hull_meV_per_atom": 289, "magnetic_order": "none"}, "notes_on_the_results": {"notes": ["Relaxing moves Cl atoms by up to 1.5 Å, so the values are of a face that has rearranged, and may no longer end as it was cut.", "Another cut of this face gives 0.13 J/m².", "The remaining notes are on the crystal's structure and ground state.", "The crystal's relaxation moved far from the starting structure.", "Its volume ends 6% smaller than in the measured structure from which it began. The calculation leaves out thermal and zero-point expansion."]}, "run_times": {"this_property": ["The learned potential PET-OMat, first guess at the structure, which DFT may not use (58 atoms): 30 s on 4 vCPUs (AMD EPYC).", "The learned potential PET-OMat, screening and relaxations of candidate slabs, 4 runs: from 6.5 min (at most 128 atoms, 1 face) to 14 min (at most 128 atoms, 11 faces) on 16 vCPUs, summing to 43 min.", "r²SCAN+rVV10 relaxation in a fixed cell, 10 runs (4 k-points, cell with vacuum): from 65 s (116 atoms, 10 steps) to 4.2 min (174 atoms, 16 steps) on 16 vCPUs (AMD EPYC), summing to 22 min.", "r²SCAN+rVV10 single point, 18 runs: from 13 s (58 atoms, 12 k-points) to 49 s (174 atoms, 6 k-points, cell with vacuum) on 16 vCPUs (AMD EPYC), summing to 9.4 min.", "r²SCAN+rVV10 single point with band energies, 7 runs: from 12 s (58 atoms, 12 k-points, bands at 1 k-point) to 2.2 min (174 atoms, 6 k-points, bands at 17 k-points, cell with vacuum) on 16 vCPUs (AMD EPYC), summing to 10 min.", "HSE06 single point with band energies (58 atoms, 12 k-points, bands at 4 k-points): 38 s on 32 vCPUs (AMD EPYC).", "HSE06 single point, 5 runs (116 atoms, cell with vacuum): from 90 s (2 k-points) to 3.0 min (4 k-points) on 16 vCPUs (AMD EPYC), summing to 11 min.", "Together these used 26 vCPU-hours.", "These runs were for 5 cuts of its faces together."]}}